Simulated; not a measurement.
{"fragment": "C2H6", "formula": "C2H6", "face": "RhAl(110)", "about": "Part of a network of reactions for the thermal atomic layer deposition of RhAl on itself. The slab was cut from the crystal at rev-vdW-DF2's lattice (a = 2.990 Å), and is 6.4 Å thick, with its lowest 50% of atoms held and Al and Rh outermost. In rev-vdW-DF2 it had the lowest surface energy of 8 endings of 5 low-index faces that aren't polar, each in its smallest cell, at chemical potentials midway between those of the film's equilibria with its two neighbouring solids. In rev-vdW-DF2's tests of this slab with Cl, CO and an adatom, a finer k-mesh than the energies' moved an energy of adsorption by up to 0.04 eV (2.3%), a wider cell (where the site was the same) by 0.009 eV (0.5%), and more held layers by 0.06 eV (3.7%), where the percentages are of those energies' mean size.", "method": "Plane-wave PAW DFT. rev-vdW-DF2 made the structures and vibrations, from starts that learned potentials proposed, and r²SCAN+rVV10, optB88-vdW and RPBE are single points on those structures. optB88-vdW is close kin to rev-vdW-DF2, so their agreement shows little, and RPBE has no dispersion, so it binds large fragments too weakly. A star marks what is adsorbed. Each fragment is alone in its cell on a clean face, where a film that grows is crowded and rough. Energies are electronic, with no zero-point energy unless they say so. The slab is Al32Rh32, with its lowest 32 atoms held, in a cell of 1.01 nm² by 25 Å, with a dipole correction. Its k-mesh is 2×2 shifted for structures and 3×3 for energies, which are extrapolated from a Gaussian smearing of 0.2 eV. Each energy had a search for lower electronic states. rev-vdW-DF2's also tested for a magnet, and the other methods have spin only where it found one. Free molecules and solids were relaxed in rev-vdW-DF2 too, in cells and meshes of their own, and each method has one cutoff for them and the slab. Atoms count as bonded within 1.22 times the sum of their covalent radii plus 0.1 Å, and hollows of different stacking aren't told apart. Wavenumbers are with the slab held still, so by the reduced mass the stretch of a bond to one of its atoms is too low, by up to about half where that atom is much the lighter.", "search": "The learned potential PET-MAD relaxed 40 starts, which were made by docking it at random sites. It then tried 16 changes to the lowest. Another learned potential relaxed 96 more starts. DFT relaxed 5 of the proposed structures.", "known_errors": ["Against 9 binding energies of H, O and small molecules on Ru, Rh and Ir, derived from measurements, the mean absolute error was 0.33 eV (29% of the mean size) in rev-vdW-DF2, 0.49 (43%) in r²SCAN+rVV10, 0.33 (29%) in optB88-vdW and 0.29 (25%) in RPBE. In rev-vdW-DF2, all of them were too strong. RPBE's error is mostly that of NH₃ and two alkanes, which it binds too weakly or not at all. In rev-vdW-DF2, 7 differences between them of over 0.2 eV (0.61 on average) were 25% off, and 100% had the right sign. So rev-vdW-DF2 missed our pass mark (0.2 eV and 25%, with differences under 50% off and 85% right in sign). Trends between faces are barely tested. No measured case had a halogen, a precursor or a large ligand, or was on Mo or a compound.", "A random 75 early fragments were searched again, about three times as hard and from another seed. In rev-vdW-DF2 that found a state over 0.1 eV lower (3% of a mean formation energy) in 6 of them, by at most 0.8 eV. The larger ones among them had had about 50 to 65 starts on PET-MAD, where later ones have 112."], "adsorption_energy_eV": {"reaction": "C2H6(g) → C2H6*", "rev-vdW-DF2": -0.25, "r²SCAN+rVV10": -0.31, "optB88-vdW": -0.29, "RPBE": 0.17, "range": "0.48 eV, 188% of their mean size (0.06 eV without RPBE)", "signs": "differ, but only by RPBE's"}, "formation_energy_eV": {"reaction": "2 CH4(g) → C2H6* + H2(g)", "rev-vdW-DF2": 0.47, "r²SCAN+rVV10": 0.5, "optB88-vdW": 0.42, "RPBE": 0.99, "range": "0.57 eV, 96% of their mean size (0.08 eV without RPBE)", "signs": "agree"}, "desorption": {"about": "Whole, by detailed balance with an ideal gas, assuming that every collision sticks with no barrier, on 15 sites a nm². It may react sooner. The adsorbate's atoms vibrate harmonically on a rigid slab, with imaginary modes and those under 50 cm⁻¹ raised to that, which understates the entropy of what is loosely bound.", "°C": [200, 300, 400], "rev-vdW-DF2_zero_point_change_on_adsorbing_eV": -0.01, "free_energy_of_adsorption_at_10_Pa_eV": {"rev-vdW-DF2": [0.72, 0.91, 1.1], "r²SCAN+rVV10": [0.66, 0.85, 1.04], "optB88-vdW": [0.67, 0.87, 1.06]}, "log10_rate_constant_per_s": {"rev-vdW-DF2": [11.8, 12.1, 12.3], "r²SCAN+rVV10": [11.2, 11.6, 11.9], "optB88-vdW": [11.4, 11.7, 12.0], "range": [0.6, 0.5, 0.4]}, "unbound_at_this_structure_or_too_weakly_bound_for_a_rate_in": ["RPBE"]}, "in_rev-vdW-DF2": {"bonded": "no bond to the slab", "bonds_to_the_slab_Å": "none, and the nearest contact is 2.25 Å", "own_bonds_Å": {"C1–H2": 1.1, "C1–H3": 1.1, "C1–H4": 1.12, "C1–C5": 1.52, "C5–H6": 1.1, "C5–H7": 1.1, "C5–H8": 1.1}, "bader_charge_e": -0.02, "bader_charges_e": {"C1": 0.02, "H2": -0.0, "H3": -0.0, "H4": -0.04, "C5": 0.03, "H6": -0.0, "H7": -0.02, "H8": -0.01}, "work_function_eV": {"clean": 5.05, "with_it": 4.77}, "largest_move_of_a_slab_atom_Å": 0.03, "wavenumbers_cm-1": "20i 30 58 71 115 138 320 784 795 988 1153 1173 1331 1362 1382 1427 1441 1445 2682 2925 2960 2977 3001 3013", "structure_Å": "C1 0.00 0.00 3.19; H2 -0.85 0.66 3.42; H3 -0.15 -0.96 3.69; H4 -0.07 -0.22 2.09; C5 1.34 0.63 3.53; H6 1.41 0.86 4.60; H7 2.18 -0.03 3.28; H8 1.49 1.58 2.98"}, "run_times": ["a search for a fragment's poses with the learned potential PET-MAD (72 atoms): 132 s on 16 vCPUs (Intel Xeon).", "relaxations with a learned potential, and not DFT (72 atoms): 4 s on one shared H100.", "rev-vdW-DF2 relaxation of a slab, 6 runs (64 to 72 atoms): 21 to 1,318 s each on 16 vCPUs (AMD EPYC, Intel Xeon).", "rev-vdW-DF2 single point on a slab, with a search for lower electronic states, 3 runs (64 to 72 atoms): 12 to 264 s each on 16 vCPUs (AMD EPYC, Intel Xeon).", "r²SCAN+rVV10 single point on a slab, with a search for lower electronic states, 2 runs (64 to 72 atoms): 72 to 266 s each on 16 vCPUs (AMD EPYC, Intel Xeon).", "optB88-vdW single point on a slab, with a search for lower electronic states, 2 runs (64 to 72 atoms): 21 to 46 s each on 16 vCPUs (AMD EPYC, Intel Xeon).", "RPBE single point on a slab, with a search for lower electronic states, 2 runs (64 to 72 atoms): 18 to 27 s each on 16 vCPUs (AMD EPYC).", "rev-vdW-DF2 force constants of an adsorbate by finite differences in the DFT code, 2 runs (72 atoms): 286 to 709 s each on 16 vCPUs (AMD EPYC, Intel Xeon)."]}